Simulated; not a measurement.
{"formula": "CaIrO3", "space_group": "Pnma", "property": "electron–phonon coupling and superconductivity", "method": {"name": "An attempt at harmonic phonons and their coupling to the electrons by linear response in r²SCAN, without spin–orbit coupling, and then at the isotropic Eliashberg equations, with an assumed μ* of 0.13, the conventional value (arXiv:cond-mat/9604124), which we take at the phonons' root mean square energy", "program": "dft", "known_error": "In our tests on 39 superconductors it gave 0.3 to 5.5 times the measured transition temperature, and typically 1.3 times, on 20 its λ was typically 1.5 times the value inferred from experiment, and a few metals that hardly superconduct, or don't, got transitions of up to 12 K."}, "notes": ["Spin–orbit coupling is left out, which may matter with Ir.", "The remaining notes are on the crystal's structure and ground state.", "A real form can lie above another if it is made at high pressure or temperature. DFT can also misrank two forms, as r²SCAN puts rutile above anatase, and hcp Co above bcc.", "Without a U, r²SCAN can turn an insulating oxide or halide with moments into a metal.", "r²SCAN can give a metal moments that are too large, or that the real one lacks, and can choose the wrong order."], "caution": "Some of these results are doubtful; see the notes after them.", "structure": {"cell": {"a": 5.632, "b": 7.657, "c": 5.296}, "sites": [["Ca", "4c", 0.0653, 0.25, 0.4798], ["Ir", "4a", 0, 0, 0], ["O", "4c", 0.4593, 0.25, 0.6082], ["O", "8d", 0.1965, 0.5532, 0.69]], "relaxed_in": "r²SCAN", "starting_structure": "a calculated one from the Materials Project"}, "values": {"electron_phonon_coupling_lambda": null, "superconducting_temperature_K": null}, "ground_state": {"method": "r²SCAN", "program": "dft", "energy_above_hull_meV_per_atom": 39, "magnetic_order": "ferromagnetic"}, "notes_on_the_results": {"notes": ["No value is given. The ground state has moments, which a run in PBEsol didn't keep, and this calculation is of the crystal without them.", "The run's numbers follow all the same. They may be far off.", "The DFT code relaxed the crystal again in r²SCAN, where its volume is 0.3% smaller. Linear response gave its harmonic phonons and their coupling to the electrons, on a mesh that stands for a supercell 13 Å wide. The electrons' smearing of 0.4 eV, with which the phonons were calculated, can hide a weak charge-density wave. For the sums over the Fermi surface, the phonons and their coupling were interpolated onto a much denser mesh.", "Coupling: λ = 0.45, with 0.70 states per eV per atom at r²SCAN's Fermi level. The density of states is averaged over much less than 0.1 eV, and a mean over that range differs from it. The phonons that couple have a logarithmic mean of 28.6 meV and a root mean square of 39.1 meV, so λ⟨ω²⟩ = 693 meV². That product goes inversely as the mass of the atoms that move, so it weighs light atoms most, and compares the strength of scattering only between crystals of like masses. The highest phonon is 79.4 meV.", "Phonons under 25.9 meV give half of λ. By wavevector, the 44% of the zone that couples most strongly gives half. The three lowest of the 60 branches give 7%. By the atoms that move, Ca gives 0.11, Ir gives 0.12 and O gives 0.23.", "Transition: the isotropic Eliashberg equations give 1.2 K with an assumed repulsion of μ* = 0.13 at the phonons' root mean square energy, 2.3 K with 0.10 and 0.52 K with 0.16. McMillan's formula gives 1.4 K, and Allen and Dynes's 1.5 K.", "The anisotropic equations, which let the gap vary over the Fermi surface as it can in a clean crystal, and follow the density of states away from the Fermi level, give 3.1 K. At a quarter of that temperature, the middle 90% of the states at the Fermi level have gaps of 0.33 to 0.61 meV, a spread of 67% of their mean.", "The coupling makes the electrons 1 + λ = 1.45 times as heavy, and with that their heat capacity over the temperature is γ = 12.03 mJ/(mol K²) per formula unit. The bands alone give a plasma energy of E = 2.4 eV and a Fermi speed of v = 0.19 × 10⁶ m/s, in the mean over directions. Without defects, the London penetration depth is then ħc√(1 + λ)/E = 98 nm. Mitrović's fit gives a superconducting gap of Δ = 0.182 meV for the isotropic transition, and so a coherence length of ħv/(πΔ(1 + λ)) = 151 nm.", "With an eighth of the points on the mesh for the Fermi surface, λ comes out 1% lower, and the transition within 0.1 K. The full mesh's density of states is within 3% of the converged one. The phonons' own mesh wasn't refined. At q = (0, 0.5, 0), q = (0, 0.5, 0.5), q = (0.5, 0.5, 0) and q = (0.5, 0.5, 0.5) in the reciprocal axes of the cell that is given, where a distortion would double the primitive cell, the phonons are merely interpolated, so an instability there could be missed.", "The remaining notes are on the crystal's structure and ground state.", "The crystal lies 39 meV per atom above another structure of this formula, a measured one (COD 9010357) in space group Cmcm.", "The moments vanish in a run with spin–orbit coupling, so the magnetic order that is given may exist only without it."]}, "run_times": {"this_property": ["r²SCAN single point (20 atoms, 36 k-points): 8 s on 4 vCPUs (Intel Xeon).", "r²SCAN single point (20 atoms, 392 k-points): 20 s on 16 vCPUs (Intel Xeon).", "r²SCAN relaxation (20 atoms, 180 k-points, 5 steps): 13 s on 16 vCPUs (Intel Xeon).", "r²SCAN DFPT electron–phonon coupling with its ground state, Boltzmann resistivity and Eliashberg equations (20 atoms, 216 k-points, 8-point q-mesh, 4,096-point fine k- and q-mesh): 1.7 h on 60 vCPUs (Intel Xeon).", "Together these used 105 vCPU-hours."]}}